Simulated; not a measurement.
{"formula": "ZnSb", "space_group": "Pbca", "property": "the elastic constants, and the bulk, shear and Young's moduli, in a hybrid", "method": {"name": "small strains in a hybrid, starting from the crystal as relaxed in r²SCANh", "program": "dft", "run_in": "r²SCANh", "as_run": ["The DFT code strained the relaxed crystal in r²SCANh. Its stresses are corrected for a coarse k-mesh by runs of r²SCAN."], "in_general": "The crystal is strained slightly along each independent direction, in the hybrid that relaxed it and its own magnetic order. Each cell's atoms are relaxed on a coarse k-mesh, and r²SCAN's change of stress on a fine one corrects for that, except in a magnetic or correlated insulator, or where a strain nearly closes r²SCAN's gap. The moduli are Hill's means at 0 K. The DFT code relaxes the crystal and each strained cell's atoms, and gives the stresses. Our own scripts combine them and fit the constants."}, "notes": ["The DFT code strained the relaxed crystal in r²SCANh. Its stresses are corrected for a coarse k-mesh by runs of r²SCAN."], "structure": {"cell": {"a": 6.2, "b": 7.735, "c": 8.135}, "sites": [["Zn", "8c", 0.0369, 0.1047, 0.1272], ["Sb", "8c", 0.1411, 0.5829, 0.8917]], "relaxed_in": "r²SCANh", "starting_structure": "a measured one from the Crystallography Open Database"}, "values": {"bulk_modulus_in_GPa": 57, "shear_modulus_in_GPa": 37, "Young's_modulus_in_GPa": 91}, "notes_on_the_results": {"notes": ["Elastic constants in GPa (atoms relaxed under strains of about 1%, x along a and y in the plane of a and b): C₁₁ = 104, C₁₂ = 33.1, C₁₃ = 32.7, C₂₂ = 116, C₂₃ = 28.7, C₃₃ = 103, C₄₄ = 24.2, C₅₅ = 49.9, C₆₆ = 39.6.", "A polycrystal, by Hill's mean: bulk modulus 56.8 GPa, shear modulus 36.9 GPa, Young's modulus 90.9 GPa, Poisson's ratio 0.23.", "Held at the hybrid's lattice and not its own, and with its atoms relaxed, r²SCAN gives a bulk modulus of 56.1 GPa and a shear modulus of 35.4 GPa."]}, "run_times": {"this_calculation": ["r²SCAN relaxation in a fixed cell for the elastic constants, 7 runs (16 atoms, 160 k-points): from 73 s to 2.1 min (both of those: 5 steps) on 16 vCPUs, summing to 11 min.", "r²SCANh relaxation in a fixed cell for the elastic constants, 6 runs (16 atoms, 16 k-points, 5 steps): 4.8 to 7.5 min each on 16 vCPUs (AMD EPYC), summing to 34 min.", "r²SCAN single point for the elastic constants, 6 runs (16 atoms, 16 k-points): 8 to 11 s each on 4 vCPUs (AMD EPYC), summing to 57 s.", "r²SCAN single point for the elastic constants, 6 runs (16 atoms, 160 k-points): 11 to 13 s each on 16 vCPUs (AMD EPYC), summing to 73 s.", "Together these used 12 vCPU-hours."]}}